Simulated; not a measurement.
{"material": "amorphous SiO₂/largely crystalline HfO₂ with an oxide layer of 50% Gd and 50% Sm", "family": "dipole layers between amorphous silica and largely crystalline hafnia", "design": {"dopant": "Sm", "codopant": "Gd", "share": 50}, "added_cations_1e14_per_cm2": {"Gd": 3.63, "Sm": 3.63}, "method": "Learned potentials made this structure. NEP89 quenched the two films, and PET-MAD relaxed them, and then, with every mass set to 25 u, melted the middle of the stack at 5000 K, held it at 3200 K for 4.5 ps, cooled it to 1400 K in 9 ps and then to 100 K, and relaxed it. r²SCAN in VASP at 420 eV (PAW, Γ point, dipole correction) then relaxed it for up to 12 steps, towards 0.12 eV/Å. Atoms tagged 0 stayed where the potentials put them, and those tagged 2 moved as one body. A threshold shift is the vacuum step of a blank, which is the same stack with a layer of HfO₂, less this stack's. The learned potential is poor for open 4f shells, so it melted Y in place of Gd, and only the DFT relaxation tells the two apart. There Gd is trivalent, with its 4f electrons held in the core, so their levels are left out of the gap. The learned potential is poor for open 4f shells, so it melted Y in place of Sm, and only the DFT relaxation tells the two apart. There Sm is trivalent, with its 4f electrons held in the core, so their levels are left out of the gap. Our DFT code has no PAW file of Eu, Gd or Yb with 4f in the core, so VASP calculated these cells. The undoped ones are our DFT code's.", "check_against_measurements": "This method missed its check: for six elements, differences between mean shifts were 0.32 V off, where 0.25 was allowed and predicting no change gives 0.44. That supports a large change's direction, and not its size. The other quantities are unchecked. Measured with Gd alone, in other stacks: about −0.35 V from a cap of unknown dose, though +0.11 V without the gate's silicon overlayer (Caraveo-Frescas et al., Applied Physics Letters, 2012). No measured shift was compared for Sm.", "limits": "There is no silicon channel, gate metal or fixed charge, and the layer was put at the interface by hand. The potentials have no explicit long-range electrostatics. PET-MAD's energies favour large dipoles more than r²SCAN's do, so it probably exaggerates differences between layers. The slab's free faces can set its gap. The melt's height is fixed by an assumed volume for each oxide, which the added thickness mostly repeats.", "note": "This is one small glass. Its step scatters from glass to glass by 0.6 to 1.2 V, depending on the layer, so only the mean of many is a prediction. A state's shares are of its weight inside VASP's PAW spheres, and another division would give other shares.", "caution": "Some of these results are doubtful; see the notes after them.", "zero_of_the_shifts": "The blank only adds HfO₂ to HfO₂, which should shift nothing, yet its vacuum step lies 0.26 ± 0.05 V from that of the stack with no layer, for an unknown cause. So the zero of these shifts is unsure by about that much, and those from the blank were mostly more negative than the measured ones.", "threshold_shift_of_all_cells_V": {"mean": -0.564, "standard_error": 0.083, "cells": 127, "mean_from_the_stack_with_no_layer": -0.296}, "r2SCAN": {"vacuum_step_hafnia_less_silica_eV": -1.07, "slab_gap_eV": 4.324, "highest_filled_state_shares": {"Si": 0.01, "O": 0.98, "Hf": 0.01, "Gd": 0.01, "Sm": 0.0}, "lowest_empty_state_shares": {"Si": 0.0, "O": 0.14, "Hf": 0.86, "Gd": 0.0, "Sm": 0.0}, "threshold_shift_V": -0.326, "largest_force_left_eV_per_angstrom": 0.594, "dopants": {"Gd": {"effective_coordination_number": 5.99, "oxygen_bond_angstrom": 2.348, "share_of_its_oxygens_on_Si": 0.3, "share_of_its_oxygens_on_Hf": 0.78}, "Sm": {"effective_coordination_number": 5.79, "oxygen_bond_angstrom": 2.366, "share_of_its_oxygens_on_Si": 0.45, "share_of_its_oxygens_on_Hf": 0.55}}, "Si_O_Si_bridges": 43, "oxygens_on_one_Si": 10, "O_O_bonds": 0}, "structure_from_the_learned_potentials": {"cell_angstrom": [10.5, 10.5, 29.0], "elements": "Si O O Si O O O O O O O O O O Si O O O O Si O Si O Si O O O Si O O Si O Si Si O O O O O Si O O Si Si Si Si Si O O O O O O Si Si O O O Si Si Si Si O O O O O O Si Si O O O O Hf O O Hf Hf O O Hf O O O O O Hf Hf O O Hf Hf O O Hf O O O O O Hf O O O Hf Hf Hf O O Hf O O O Hf O O O O O O O O Hf O Hf Hf Hf Hf O O O O O O O O Hf Hf Hf Hf O O O Gd O O O Gd O Gd Gd O Sm O O O O O Sm Sm O Sm O", "tags": "10011111001101001000000010101101100110010001010000011001001111001111100122122122222111111222112121112121222112121222112211221121211122121222111111111111111111111111", "positions_angstrom": [[6.07, 5.752, 9.72], [6.033, 1.217, 6.263], [3.886, 8.082, 8.579], [6.902, 7.754, 13.603], [0.716, 1.327, 12.07], [0.059, 9.305, 11.713], [9.88, 0.622, 9.931], [7.179, 4.686, 10.171], [4.447, 2.524, 7.989], [1.002, 2.716, 5.226], [1.533, 3.627, 11.207], [7.937, 9.594, 10.09], [8.086, 0.843, 7.948], [1.505, 8.069, 9.725], [3.244, 1.565, 8.519], [6.092, 9.52, 7.795], [0.184, 4.966, 12.899], [9.304, 9.105, 7.998], [6.905, 5.936, 5.991], [1.547, 9.244, 5.83], [5.449, 5.414, 8.242], [9.769, 4.477, 8.458], [0.288, 3.91, 7.358], [2.596, 6.413, 5.953], [3.078, 1.888, 12.645], [10.462, 9.365, 5.55], [7.624, 2.884, 13.688], [6.982, 0.121, 6.965], [4.06, 7.163, 12.934], [5.025, 5.753, 10.95], [2.14, 1.703, 5.841], [9.254, 3.586, 11.508], [6.768, 8.616, 10.528], [4.805, 9.402, 8.766], [7.857, 9.764, 5.897], [8.868, 3.213, 8.992], [5.861, 8.565, 14.468], [8.753, 5.523, 7.768], [1.642, 5.239, 5.355], [2.075, 2.123, 11.441], [5.622, 3.816, 6.09], [9.032, 7.354, 5.934], [8.516, 5.862, 6.204], [7.353, 1.672, 12.644], [4.952, 2.414, 6.439], [10.007, 0.308, 11.542], [9.152, 8.893, 6.362], [4.192, 6.049, 5.933], [2.104, 0.169, 5.289], [2.278, 7.878, 5.248], [9.487, 4.816, 5.343], [2.718, 1.718, 10.023], [2.704, 9.405, 11.768], [5.515, 5.344, 6.606], [2.284, 7.912, 8.33], [5.345, 9.426, 10.3], [2.138, 6.531, 7.508], [2.01, 1.713, 7.477], [8.852, 10.319, 8.971], [1.479, 8.452, 11.337], [0.141, 4.457, 11.345], [8.072, 3.371, 10.4], [3.814, 0.082, 8.357], [1.738, 9.137, 7.433], [10.443, 5.124, 9.836], [8.719, 0.665, 12.495], [6.766, 7.24, 9.696], [4.325, 4.594, 13.262], [5.004, 5.9, 12.594], [0.465, 4.179, 5.768], [3.65, 2.209, 5.491], [1.658, 7.99, 14.734], [7.304, 10.018, 23.708], [2.056, 3.007, 23.725], [7.52, 1.229, 19.505], [2.056, 10.012, 23.713], [4.5, 6.504, 23.774], [5.023, 9.778, 18.38], [5.929, 3.007, 22.234], [9.744, 3.011, 23.771], [7.304, 3.014, 23.701], [0.684, 10.012, 22.241], [9.745, 6.514, 23.765], [8.868, 4.686, 17.683], [1.276, 6.489, 19.851], [8.649, 2.978, 19.569], [3.992, 7.847, 19.149], [2.134, 4.578, 19.667], [7.491, 8.146, 19.688], [2.056, 6.514, 23.724], [4.5, 3.002, 23.769], [0.686, 3.013, 22.25], [2.69, 4.268, 16.502], [3.336, 2.756, 19.45], [10.069, 4.762, 21.956], [5.029, 3.16, 18.386], [2.092, 8.26, 21.761], [0.864, 10.017, 20.092], [6.095, 9.939, 20.138], [0.884, 1.44, 17.941], [7.34, 8.261, 21.756], [2.202, 8.413, 19.599], [10.067, 8.263, 21.95], [1.098, 4.411, 17.854], [2.095, 4.764, 21.768], [8.598, 8.262, 23.338], [3.348, 1.254, 23.346], [7.604, 4.83, 19.49], [10.084, 2.884, 15.658], [7.342, 4.77, 21.752], [1.933, 1.286, 19.643], [4.499, 10.004, 23.772], [6.512, 6.172, 13.26], [9.745, 10.012, 23.764], [8.595, 1.262, 23.335], [7.339, 1.263, 21.75], [8.569, 9.91, 19.52], [6.299, 6.464, 20.149], [10.068, 1.265, 21.951], [4.812, 1.255, 21.95], [3.246, 10.33, 19.159], [4.131, 8.908, 16.762], [4.818, 4.758, 21.959], [3.348, 8.254, 23.347], [5.835, 1.204, 18.186], [2.361, 9.302, 15.981], [8.596, 4.762, 23.338], [10.063, 8.069, 15.072], [5.93, 10.008, 22.239], [6.218, 4.763, 18.018], [8.63, 1.285, 17.71], [1.339, 7.064, 12.092], [2.092, 1.267, 21.762], [4.816, 8.256, 21.956], [0.353, 10.101, 15.605], [7.306, 6.513, 23.718], [6.42, 8.301, 18.015], [0.686, 6.513, 22.247], [5.935, 6.508, 22.244], [3.351, 4.755, 23.352], [9.827, 2.902, 17.732], [9.336, 8.19, 16.89], [6.179, 3.045, 20.083], [10.342, 6.112, 15.475], [4.872, 6.693, 17.537], [7.191, 2.184, 11.052], [3.287, 5.979, 15.908], [2.978, 0.386, 14.909], [10.245, 6.363, 17.796], [0.872, 3.057, 20.156], [9.165, 4.38, 14.383], [2.21, 6.048, 13.711], [1.383, 8.537, 17.751], [1.118, 1.512, 14.497], [4.328, 3.073, 16.443], [6.704, 8.5, 12.121], [2.221, 3.425, 14.779], [3.655, 4.954, 18.385], [5.918, 0.99, 13.069], [4.536, 9.507, 12.876], [4.441, 2.59, 14.129], [8.79, 6.612, 19.455], [10.034, 10.067, 17.861], [8.467, 7.774, 13.969]]}, "structure_after_r2SCAN": {"cell_angstrom": [10.5, 10.5, 29.0], "elements": "Si O O Si O O O O O O O O O O Si O O O O Si O Si O Si O O O Si O O Si O Si Si O O O O O Si O O Si Si Si Si Si O O O O O O Si Si O O O Si Si Si Si O O O O O O Si Si O O O O Hf O O Hf Hf O O Hf O O O O O Hf Hf O O Hf Hf O O Hf O O O O O Hf O O O Hf Hf Hf O O Hf O O O Hf O O O O O O O O Hf O Hf Hf Hf Hf O O O O O O O O Hf Hf Hf Hf O O O Gd O O O Gd O Gd Gd O Sm O O O O O Sm Sm O Sm O", "tags": "10011111001101001000000010101101100110010001010000011001001111001111100122122122222111111222112121112121222112121222112211221121211122121222111111111111111111111111", "positions_angstrom": [[6.126, 5.702, 9.676], [6.033, 1.217, 6.263], [3.886, 8.082, 8.579], [7.237, 7.387, 13.437], [0.772, 1.47, 11.916], [0.135, 9.44, 11.758], [9.892, 0.63, 9.881], [7.231, 4.616, 10.077], [4.447, 2.524, 7.989], [1.002, 2.716, 5.226], [1.566, 3.73, 10.994], [7.963, 9.569, 10.118], [8.086, 0.843, 7.948], [1.543, 8.021, 9.781], [3.244, 1.565, 8.519], [6.092, 9.52, 7.795], [0.25, 4.971, 12.759], [9.304, 9.105, 7.998], [6.905, 5.936, 5.991], [1.547, 9.244, 5.83], [5.449, 5.414, 8.242], [9.769, 4.477, 8.458], [0.288, 3.91, 7.358], [2.596, 6.413, 5.953], [3.087, 2.145, 12.582], [10.462, 9.365, 5.55], [7.358, 2.848, 13.57], [6.982, 0.121, 6.965], [4.3, 7.045, 12.738], [5.013, 5.547, 10.81], [2.14, 1.703, 5.841], [9.264, 3.549, 11.463], [6.793, 8.586, 10.577], [4.805, 9.402, 8.766], [7.857, 9.764, 5.897], [8.934, 3.164, 8.954], [6.291, 7.769, 14.665], [8.753, 5.523, 7.768], [1.642, 5.239, 5.355], [2.131, 2.264, 11.343], [5.622, 3.816, 6.09], [9.032, 7.354, 5.934], [8.516, 5.862, 6.204], [7.39, 1.58, 12.545], [4.952, 2.414, 6.439], [10.079, 0.424, 11.487], [9.152, 8.893, 6.362], [4.192, 6.049, 5.933], [2.104, 0.169, 5.289], [2.278, 7.878, 5.248], [9.487, 4.816, 5.343], [2.774, 1.713, 10.008], [2.816, 9.409, 11.713], [5.515, 5.344, 6.606], [2.284, 7.912, 8.33], [5.379, 9.37, 10.294], [2.138, 6.531, 7.508], [2.01, 1.713, 7.477], [8.837, 10.308, 8.974], [1.516, 8.54, 11.361], [0.13, 4.444, 11.251], [8.098, 3.303, 10.34], [3.814, 0.082, 8.357], [1.738, 9.137, 7.433], [10.386, 5.187, 9.806], [8.834, 0.738, 12.483], [6.814, 7.184, 9.775], [4.505, 4.518, 13.182], [5.184, 5.732, 12.42], [0.465, 4.179, 5.768], [3.65, 2.209, 5.491], [2.374, 8.278, 14.453], [7.686, 10.219, 23.218], [2.438, 3.208, 23.235], [7.853, 1.465, 19.052], [2.438, 10.212, 23.223], [4.882, 6.705, 23.284], [5.37, 10.02, 17.86], [6.311, 3.208, 21.744], [10.126, 3.212, 23.281], [7.686, 3.215, 23.211], [1.066, 10.213, 21.751], [10.127, 6.715, 23.275], [9.263, 4.949, 17.095], [1.688, 6.686, 19.402], [8.994, 3.287, 19.088], [4.39, 8.168, 18.57], [2.532, 4.764, 19.235], [7.791, 8.385, 19.218], [2.438, 6.715, 23.234], [4.882, 3.203, 23.279], [1.068, 3.214, 21.76], [3.097, 4.451, 16.211], [3.659, 2.912, 18.976], [10.451, 4.963, 21.466], [5.404, 3.394, 18.004], [2.474, 8.46, 21.272], [1.261, 10.207, 19.633], [6.398, 10.154, 19.656], [1.21, 1.622, 17.381], [7.722, 8.462, 21.266], [2.594, 8.603, 19.137], [10.449, 8.464, 21.46], [1.461, 4.598, 17.47], [2.477, 4.965, 21.278], [8.98, 8.463, 22.848], [3.73, 1.455, 22.857], [7.986, 5.122, 18.965], [10.175, 3.083, 15.299], [7.724, 4.97, 21.262], [2.234, 1.473, 19.123], [4.881, 10.205, 23.282], [6.789, 5.899, 12.852], [10.127, 10.213, 23.274], [8.977, 1.463, 22.845], [7.721, 1.464, 21.26], [8.879, 10.129, 19.082], [6.68, 6.68, 19.673], [10.45, 1.466, 21.461], [5.194, 1.456, 21.46], [3.485, 10.561, 18.423], [4.581, 9.234, 16.149], [5.2, 4.959, 21.469], [3.73, 8.455, 22.857], [6.2, 1.435, 17.756], [2.671, 9.624, 15.775], [8.978, 4.963, 22.849], [10.616, 8.152, 14.312], [6.312, 10.209, 21.749], [6.625, 4.968, 17.522], [8.938, 1.558, 17.308], [1.187, 7.33, 12.354], [2.474, 1.468, 21.272], [5.198, 8.457, 21.466], [0.7, 10.195, 15.039], [7.688, 6.714, 23.228], [6.831, 8.629, 17.502], [1.068, 6.714, 21.757], [6.317, 6.709, 21.754], [3.733, 4.956, 22.862], [10.172, 3.161, 17.357], [9.743, 8.314, 16.106], [6.556, 3.247, 19.638], [11.032, 6.335, 14.989], [5.337, 6.996, 16.822], [7.238, 2.082, 10.945], [3.654, 6.142, 15.558], [3.341, 0.702, 14.747], [10.722, 6.662, 17.258], [1.222, 3.232, 19.672], [9.129, 4.634, 14.224], [2.4, 5.955, 13.587], [1.67, 8.671, 17.364], [1.321, 1.792, 14.274], [4.642, 3.184, 16.138], [6.813, 8.44, 12.19], [2.308, 3.788, 14.601], [4.071, 5.159, 18.035], [6.068, 0.686, 12.916], [4.522, 9.265, 13.142], [4.836, 2.448, 13.976], [9.121, 6.899, 18.862], [10.224, 10.21, 17.27], [8.843, 7.313, 13.624]]}, "notes_on_the_results": {"known_limit": "Where our DFT code holds a lanthanide's 4f shell in the core, it uses pslibrary's PAW files with an added f projector. That projector was set by agreement with VASP, so a repeat in VASP isn't wholly independent. "}, "run_times": ["melt and quench of 2 cells with the learned potential PET-MAD, 64 runs (164 atoms): 3,923 to 6,856 s each on 4 vCPUs (AMD EPYC).", "r²SCAN relaxation in VASP, 127 runs (164 atoms): 1,276 to 7,498 s each on 16 vCPUs (AMD EPYC, Intel Xeon).", "HSE06 single point in VASP, 4 runs (164 atoms): 1,474 to 2,266 s each on 16 vCPUs (AMD EPYC)."]}